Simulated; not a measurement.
{"formula": "Fe14CoZn", "space_group": "Cmmm", "property": "orbital make-up of the electronic states", "method": {"name": "r²SCAN, with Löwdin's projections of the states", "program": "our DFT code", "known_error": "In our tests on 61 crystals, our DFT code and VASP agreed within 0.05 eV on a centre and 1 point on a share nine times in ten, but another choice of orbitals often changes a share by 10 to 60% of itself, and typically moves a centre by 0.1 eV, or by 0.3 for an early metal's d and 0.7 for a metal's p."}, "notes": ["Our DFT code projects the states on free atoms' orbitals, made orthogonal by Löwdin's method, and our own script averages over energy, so counts and shares are approximate.", "A shell's centre is the mean energy of the middle 80% of its filled states, over all its element's atoms, and its marks are the means around their 10% and 90% points. Its count includes its share of the bonds, so a formally empty shell has one too.", "In our tests against measurement (in arXiv:1505.05245 and arXiv:2007.11150), r²SCAN put the d states of Zn and Cd 1.6 to 3.2 eV too high.", "Energies are from the Fermi level, and states are counted down to −12 eV, or −17 for Zn 3d. A shell may have gaps between its marks, so its centre is a mean and needn't be a level. Weight in a distant band can pull a mark far out, and the centre too.", "Densities of states are of both spins, and are converged to about 5%, except beside narrow peaks and in dips. Those at the Fermi level are averaged over about 0.1 eV, so beside a steep edge they take in its tail.", "The rest of the states lies in shells that aren't named, such as most elements' outer s, or in no orbital, as between the atoms. Most metals' empty p shells aren't projected on, so their neighbours' counts and shares take in part of that weight.", "The remaining notes are on the crystal's structure and ground state.", "r²SCAN puts the magnetic metals Cr, Fe and Co too low in energy beside many of their compounds, so one that has been made can seem unstable, most of all where that element is among its competing phases.", "r²SCAN can give a metal moments that are too large, or that the real one lacks, and can choose the wrong order."], "values": {"filled_shells": {"Fe 3d": {"electrons_per_atom": 6.8, "centre_eV": -2.37, "lower_mark_eV": -4.4, "upper_mark_eV": -0.7}, "Co 3d": {"electrons_per_atom": 7.8, "centre_eV": -2.58, "lower_mark_eV": -4.5, "upper_mark_eV": -1.2}, "Zn 3d": {"electrons_per_atom": 9.9, "centre_eV": -7.48, "lower_mark_eV": -7.6, "upper_mark_eV": -7.0}}, "states_at_the_fermi_level_per_eV_per_atom": 0.54, "mean_states_per_eV_per_atom_in_ranges_from_the_fermi_level": {"−1.5 to 0 eV": 1.33, "−0.3 to 0 eV": 0.68, "0 to 0.3 eV": 0.44, "0 to 1.5 eV": 0.51}, "shares_at_the_fermi_level_percent": {"Fe 3d": 83, "Co 3d": 2, "the rest": 15}, "states_at_the_fermi_level_per_eV_per_atom_of_its_element": {"Fe 3d": 0.51, "Co 3d": 0.16, "Zn 3d": 0.012}}, "structure": {"cell": {"a": 5.758, "b": 8.088, "c": 8.069}, "sites": [["Fe", "2a", 0, 0, 0], ["Fe", "2b", 0.5, 0, 0], ["Fe", "4e", 0.25, 0.25, 0], ["Fe", "4f", 0.25, 0.25, 0.5], ["Fe", "8n", 0, 0.2475, 0.2496], ["Fe", "8o", 0.256, 0, 0.2499], ["Co", "2c", 0.5, 0, 0.5], ["Zn", "2d", 0, 0, 0.5]], "relaxed_in": "r²SCAN", "starting_structure": "a calculated one from the Alexandria database"}, "ground_state": {"method": "r²SCAN", "program": "our DFT code", "energy_above_hull_meV_per_atom": 9, "magnetic_order": "ferromagnetic"}, "notes_on_the_results": {"notes": ["Within 1.5 eV of the Fermi level the density of states, per eV and atom and averaged over about 0.1 eV, is highest (1.88) at the lower end of that range. Within 1.5 eV of the Fermi level it is lowest (0.35) at +0.65 eV."]}, "run_times": {"this_property": ["Our DFT code, r²SCAN single point with density of states (16 atoms, 320 k-points, 1,568-point k-mesh for the density of states, spin-polarised): 4.5 min on 16 vCPUs (Intel Xeon)."]}}